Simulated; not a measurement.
{"formula": "GeSi", "space_group": "F-43m", "property": "point defect", "of": {"defect": "Ge vacancy"}, "method": {"name": "DD-RSH-CAM supercell at one k-point, with the atoms held where r²SCAN left them after a search in PBEsol, and corrected for its size", "program": "VASP 6.6.1, with our DFT code for the band gap and the permittivities, and pydefect 0.10.1 for the correction", "known_error": "Seven anion vacancies' levels were 0.2 eV from measured ones on average."}, "caution": "Some of these results are doubtful; see the notes after them.", "structure": {"cell": {"a": 5.545}, "sites": [["Ge", "4a", 0, 0, 0], ["Si", "4c", 0.25, 0.25, 0.25]], "relaxed_in": "r²SCAN", "starting_structure": "a calculated one from the Materials Project"}, "values": {"host_band_gap_eV": 1.01}, "ground_state": {"method": "r²SCAN", "program": "our DFT code", "energy_above_hull_meV_per_atom": 13, "magnetic_order": "none"}, "notes_on_the_results": {"notes": ["Charges from +4 to −4 were calculated, in a supercell of 54 atoms whose images lie 11.8 Å apart. There, at one mean-value k-point, away from Γ, VASP relaxed 29 defect structures with PBEsol, and then, with r²SCAN, the best at each charge that the defect held. A relaxation stops, often at its first step in the second functional, once it is predicted to gain under 4 meV more in the first or 8 meV in the second, and that gain is counted. One that runs out of steps may have up to 50 meV left. The size correction (after Kumagai and Oba) uses a static permittivity of 13.0.", "VASP then ran DD-RSH-CAM on five of the defect's structures and on the perfect cell, with the atoms held. Those are the states that were stable in r²SCAN or might become so, and the hybrid hasn't tested any other charge. The valence-band top is the perfect cell's highest level, moved by r²SCAN's step from its k-point to the true top, and the gap of 1.0 eV is DD-RSH-CAM's by our DFT code. DD-RSH-CAM's share of exact exchange falls from 100% at short range to 8% at long range, which is the inverse of the crystal's electronic permittivity, and is half way between at 0.4 Å.", "A carrier that is widely spread in r²SCAN isn't shown to be localised in the hybrid. In so small a cell its exchange with itself and the size correction then make its level too deep, so that isn't settled. In our tests such acceptors came out 0.15 to 0.35 eV deeper than measured.", "As the Fermi level rises through the gap, the defect's charge goes from 0 to −1, then −2. (0/−1) isn't settled, and came out 0.61 eV above the valence-band top and 0.40 eV below the conduction-band bottom. (−1/−2) isn't settled, and came out 0.83 eV above the valence-band top and 0.18 eV below the conduction-band bottom. No positive state was found to be stable in the gap.", "Counting from the valence-band top, the study from r²SCAN's energies, in HSE06's gap of 1.1 eV, has (0/−1) at 0.33 eV; (−1/−2) at 0.59 eV. That puts (0/−1) 0.76 eV and (−1/−2) 0.51 eV below HSE06's conduction-band bottom. Not all of that study's levels are settled.", "At a charge of 0, one Si atom nearby moves 2.2 Å, into the empty site, and then has 3 Si at 2.36 to 2.39 Å. At a charge of −1, with one unpaired electron and 57% of the atoms' spin on three Ge and one Si, one Si atom nearby moves 2.1 Å, into the empty site, and then has 3 Si at 2.39 Å. At a charge of −2, one Si atom nearby moves 2.0 Å, into the empty site, and then has 3 Si at 2.40 Å.", "That near the conduction-band bottom, and at so high a charge, (−1/−2) may not lie in the gap at all, given the error of the correction for the cell's size.", "At a charge of 0, −1 and −2 it has in effect become Si on Ge's site beside a vacancy of Si. No barrier to that change was calculated, so a plain vacancy may persist, with other levels. Only the nearest neighbours are listed, so longer bonds may be left out.", "Another form of this crystal is 5 meV per atom lower, so this one may be unstable to a distortion that this supercell can't hold.", "The remaining notes are on the crystal's structure and ground state.", "At its size, the gap in r²SCAN is typically 20 to 40% too narrow, by our tests, and can be under half the real one."]}, "run_times": {"this_property": ["Our DFT code, r²SCAN DFPT permittivity and Born charges with their ground state (2 atoms, 7×7×7 k-mesh, 10×10×10 k-mesh for the density and further k-points of its own for the field's response): 20 s on 4 vCPUs (Intel Xeon Platinum 8488C).", "Our DFT code, RPA@r²SCAN dielectric matrix at one q-point with its ground state (2 atoms, 2×2×2 k-mesh, 383 empty bands, 150 eV screening cutoff): 2 s on 4 vCPUs (AMD EPYC).", "Our DFT code, DD-RSH-CAM single point (2 atoms, 7×7×7 k-mesh): 4 s on 16 vCPUs (AMD EPYC).", "Our DFT code, DD-RSH-CAM's screened stand-in single point with band energies (2 atoms, 7×7×7 k-mesh, bands at 2 k-points): 17 s on 16 vCPUs (AMD EPYC).", "Our DFT code, r²SCAN single point (2 atoms, 6×6×6 k-mesh): 2 s on 4 vCPUs (AMD EPYC 9R05).", "Our DFT code, HSE06 single point with band energies (2 atoms, 7×7×7 k-mesh, bands at 2 k-points): 6 s on 16 vCPUs (AMD EPYC).", "Our DFT code, r²SCAN single point with band energies (2 atoms, 432 k-points, bands at 4 k-points): 3 s on 4 vCPUs (Intel Xeon 6975P-C).", "Our DFT code, r²SCAN DFPT Γ-point phonons, permittivity and Born charges with their ground state (2 atoms, 7×7×7 k-mesh, 10×10×10 k-mesh for the density and further k-points of its own for the field's response): 12 s on 4 vCPUs (Intel Xeon 6975P-C).", "pydefect, finite-size charge corrections, 35 runs: 1 to 3 s each on 4 vCPUs, summing to 79 s.", "Its runs, timed or not, include those on the perfect crystal, and the semilocal search for the defect's structures."]}}